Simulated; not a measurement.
{"formula": "C10H14Cl2MnN2O2", "space_group": "P-1", "property": "refractive index and optical absorption", "method": {"name": "r²SCAN+rVV10 by independent particles, moved to HSE06's gap, without excitons, local fields, phonons or spin–orbit coupling", "program": "dft", "known_error": "We have no test on magnets, and in our tests on 54 other crystals with direct gaps over 1.2 eV, it missed the refractive index measured below the gap by 3% on average."}, "notes": ["In a magnet one shift for all transitions is crude, and those within an ion's own shell, which colour many such crystals, are missing.", "The onsets share the error of HSE06's gap. We have no test on such magnets, and in our tests on 44 magnetic insulators of 3d metals HSE06 missed the measured gap by 0.7 eV on average.", "The remaining notes are on the crystal's structure and ground state.", "Without a U, the gap in r²SCAN+rVV10 of a compound with moments on an open d shell can be several times too narrow.", "r²SCAN+rVV10 can choose the wrong magnetic order, or give one to a crystal that really has none."], "caution": "Some of these results are doubtful; see the notes after them.", "values": {"refractive_index_at_long_wavelengths": 1.7, "electronic_permittivity": 2.9, "refractive_index_at_589_nm": 1.73, "refractive_index_at_589_nm_by_polarisation": {"at 5° from b": 1.59, "nearly perpendicular to the ab plane": 1.79, "at 9° from a": 1.81}, "birefringence_at_long_wavelengths": 0.21, "birefringence_at_589_nm": 0.226, "abbe_number": 37, "onset_of_direct_absorption_at_1_per_μm_eV": 5.61, "onset_above_band_gap_eV": 1.75, "onset_of_direct_absorption_at_10_per_μm_eV": 5.8, "direct_absorption_at_589_nm_per_μm": 0, "efficiency_of_an_ideal_solar_cell_0.5_μm_thick_by_direct_absorption_percent": 0.0}, "structure": {"cell": {"a": 6.147, "b": 6.544, "c": 8.542, "alpha": 108.33, "beta": 103.84, "gamma": 97.42}, "sites": [["N", "2i", 0.0299, 0.1507, 0.2786], ["H", "2i", 0.092, 0.3886, 0.7664], ["H", "2i", 0.2611, 0.4135, 0.05], ["H", "2i", 0.2922, 0.7876, 0.4493], ["H", "2i", 0.3201, 0.931, 0.7619], ["H", "2i", 0.3816, 0.2418, 0.3434], ["H", "2i", 0.4279, 0.2552, 0.0112], ["H", "2i", 0.4386, 0.4014, 0.6611], ["Mn", "1a", 0, 0, 0], ["C", "2i", 0.0754, 0.3213, 0.6298], ["C", "2i", 0.139, 0.7741, 0.4904], ["C", "2i", 0.1546, 0.8558, 0.6644], ["C", "2i", 0.2375, 0.2411, 0.3955], ["C", "2i", 0.2677, 0.3292, 0.5712], ["O", "2i", 0.2893, 0.2692, 0.0479], ["Cl", "2i", 0.2758, 0.7614, 0.0745]], "relaxed_in": "r²SCAN+rVV10", "starting_structure": "a measured one from the Crystallography Open Database"}, "ground_state": {"method": "r²SCAN+rVV10", "program": "dft", "energy_above_hull_meV_per_atom": 165, "magnetic_order": "antiferromagnetic"}, "notes_on_the_results": {"notes": ["Every transition is moved up by 1.64 eV, which makes the least direct gap 3.86 eV, as in HSE06. That is also its band gap.", "The transition across r²SCAN+rVV10's least direct gap is forbidden or nearly so: its Kane energy 2|p|²/m is under 0.01 eV. The first transition at that point whose mean Kane energy is 1 eV or more lies 2.46 eV higher.", "Direct absorption that is under 1 per μm, but can still matter in a thick piece, begins at the least direct gap of 3.86 eV.", "Some polarisation reaches 1 per μm at 4.05 eV, but from 4.57 to 4.96 eV none does, and only at 5.72 eV do they all. The first polarisation lies nearly perpendicular to the ac plane and the last at 11° from b, 28° apart. In between, the strongest absorption falls back to 0.16 per μm, at 4.35 eV.", "Up to 11 eV, the mean ε₂, smoothed by 0.1 eV, has peaks of 5.3 at 7.0 eV and 1.3 at 9.1 eV.", "A weaker band lies below the main absorption, and the onset at 1 per μm may be either's."]}, "run_times": {"this_property": ["HSE06 single point with band energies (62 atoms, 18 k-points, bands at 6 k-points, spin-polarised): 52 s on 32 vCPUs (AMD EPYC).", "r²SCAN+rVV10 single point with independent-particle optics (62 atoms, 72 k-points, 36-point k-mesh for the optics, 265 bands, k·p interpolation between the k-points, spin-polarised): 2.1 min on 16 vCPUs (AMD EPYC).", "r²SCAN+rVV10 single point with independent-particle optics (62 atoms, 72 k-points, 1 k-point for the optics, 91 empty bands, spin-polarised): 82 s on 16 vCPUs (AMD EPYC).", "Together these used 83 vCPU-minutes."]}}